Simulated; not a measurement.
{"formula": "Co2RuIr2", "space_group": "P-3m1", "property": "Bader charges", "method": {"name": "r²SCAN, with Bader's analysis of the density", "program": "our DFT code", "known_error": "In our tests on over 100 crystals, our DFT code's and VASP's mean charges of an element differed by 0.01 e in the median, and by about 0.3 e at most, in perchlorates, where our DFT code's match a calculation with all the electrons."}, "notes": ["A Bader charge is not an oxidation state: in a salt it's usually smaller, and in an alloy it also counts how the atoms share the space.", "Our own script averages the atoms' charges, and gives any maximum of the density on a bond between two like atoms of a non-metal or metalloid to those atoms.", "Electrons between the atoms, as in an electride, count as an atom's unless the density has a maximum there.", "The values leave out spin–orbit coupling.", "The remaining notes are on the crystal's structure and ground state.", "r²SCAN puts the magnetic metals Cr, Fe and Co too low in energy beside many of their compounds, so one that has been made can seem unstable, most of all where that element is among its competing phases.", "r²SCAN can give a metal moments that are too large, or that the real one lacks, and can choose the wrong order."], "caution": "The crystal's structure or ground state is in some doubt; see the notes after the results.", "values": {"mean_charges_e": {"Co": 0.19, "Ru": 0.23, "Ir": -0.31}, "mean_basin_volumes_Å3": {"Co": 11.0, "Ru": 12.7, "Ir": 15.0}}, "structure": {"cell": {"a": 2.661, "c": 10.542}, "sites": [["Co", "2d", "1/3", "2/3", 0.4113], ["Ru", "1a", 0, 0, 0], ["Ir", "2d", "1/3", "2/3", 0.7913]], "relaxed_in": "r²SCAN", "starting_structure": "a calculated one from the Alexandria database"}, "ground_state": {"method": "r²SCAN", "program": "our DFT code", "energy_above_hull_meV_per_atom": 62, "magnetic_order": "antiferromagnetic", "kind_of_order_is_decided_in_this_method": false}, "notes_on_the_results": {"notes": ["The remaining notes are on the crystal's structure and ground state.", "The magnetic order is undecided, since the lowest states are too close to rank with confidence."]}, "run_times": {"this_property": ["Our DFT code, r²SCAN single point with Bader charges (10 atoms, 900 k-points, spin-polarised): 31 s on 16 vCPUs (AMD EPYC)."]}}